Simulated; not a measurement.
{"material": "P6/mmm YSi₂(10-10) on Pm-3m CuAu₃(100)", "family": "joints between two conductors", "design": {"substrate": "CuAu3", "film": "YSi2 P6/mmm", "fit": 1}, "method": "One abrupt interface between two stoichiometric slabs in vacuum, at 0 K, with the film strained to the substrate. Indices are on the axes of each space group's standard setting. Each crystal was relaxed beforehand in r²SCAN+rVV10 in VASP. The learned potential PET-MAD ranked its faces and endings, and with D3 chose the arrangement, and but for magnetic metals and some other magnets set the film's thinning and inner displacements and each slab's far face, which DFT holds as they are. r²SCAN+rVV10 in our DFT code (PAW, 480 eV, dipole correction) relaxed up to 6 Å on each side of the interface, and the same atoms of each slab alone, for up to three pairs of endings. The values are those of the pair with the highest work of separation less the cost of its two cuts, which is the potential's less what the bare slabs gain in DFT.", "check_against_measurements": {"summary": "The works were compared with published values for 30 pairs. The 6 pairs of solid elements, whose values rest on estimated surface energies, were 0.27 J/m² off (root mean square), but the 24 of a metal on a carbide, nitride or boride, mostly measured as liquid drops and then raised by 28% (the median by which the solid metals' calculated surface energies exceed their liquids' measured surface tensions), were 1.3 J/m² too high on average, and their differences hardly beat predicting none (1.15 against 1.26 J/m²). The work functions of 41 faces, nearly all of elements, were 0.31 eV off, and 0.11 eV too low on average. Works between other compounds, and the distance, are unchecked. About a fifth of the library was added after this comparison: most of its magnets, ordered alloys and semimetals, every crystal of over 24 atoms, and those with Pr, Nd or a noble gas.", "properties": {"work of separation": {"bar": "missed, with an error in a change of 1.18 J/m², against a bar of 0.45 and 1.44 for predicting no change", "least_change_taken_as_resolved": "1.45 J/m²"}, "contact potential": {"bar": "missed, with an error in a change of 0.41 eV, against a bar of 0.30 and 0.82 for predicting no change", "least_change_taken_as_resolved": "0.45 eV"}}}, "warnings": ["Nothing tests how far the two crystals would react in time, or whether this interface could be grown. Other faces, endings or oxygen contents can give very different values."], "substrate": {"formula": "CuAu3", "space_group": "Pm-3m", "lattice_lengths_A": [3.999, 3.999, 3.999], "face": "(100)", "cells_in_the_ending": 1, "outer_planes_before_relaxing": "CuAu, Au₂ at 2.0 Å", "on_the_relaxed_bare_face": "each element's outermost atom lies at a depth of 0.0 Å for Au and 0.2 Å for Cu", "bare_work_function_eV": 4.98}, "film": {"formula": "YSi2", "space_group": "P6/mmm", "lattice_lengths_A": [4.067, 4.067, 3.975], "face": "(10-10)", "cells_in_the_ending": 1, "outer_planes_before_relaxing": "Si, Y at 1.2 Å, Si at 2.3 Å", "on_the_relaxed_bare_face": "each element's outermost atom lies at a depth of 0.0 Å for Si and 1.1 Å for Y", "note": "The lattice lengths are the unstrained crystal's, and the bare levels the strained film's.", "bare_work_function_eV": 4.52}, "fit": "1 cell of YSi₂(10-10) on 1 of CuAu₃(100), with [1-210] along [010], in 16.0 Å² and 24 atoms; the film is strained by +0.6% and −1.7% in the plane and +1.3% along its normal", "values": {"work_of_separation_J_per_m2": 3.42, "shortest_distance_across_A": 2.41, "contact_potential_eV": -0.46}, "standard_errors": {}, "definitions": {"work_of_separation_J_per_m2": "The energy to part the interface into two relaxed slabs, with the film still strained.", "shortest_distance_across_A": "The shortest distance between an atom of the substrate and one of the film.", "contact_potential_eV": "The film's work function less the substrate's, on the bare faces that join."}, "search": ["the learned potential PET-MAD, with D3's dispersion, relaxed 32 placings of 2 pairs of endings, and has a work of separation of 3.56 J/m² for this one", "CuAu₃ ends, before relaxing and in one cell of its face, in CuAu, Au₂ at 2.0 Å", "YSi₂ ends, before relaxing and in one cell of its face, in Si, Y at 1.2 Å, Si at 2.3 Å"], "other_endings": ["in the same DFT with CuAu₃ ending in Au₂, CuAu at 2.0 Å, which ranks 0.61 J/m² behind: contact potential −0.56 eV and work of separation 2.82 J/m², with a bare work function of 5.07 eV for CuAu₃ and Si–Au nearest across (its joined cell's furthest atom, of Y, moved 0.09 Å)"], "bonding": "shortest distance across 2.41 Å (Si–Au, the film's atom first); contacts within 1.17 times their covalent radii and 0.7 Å of both atoms' shortest: Si–Au 12.5 per nm² at 2.41 Å, Si–Cu 12.5 per nm² at 2.41 Å", "structure": {"cell_A": [[3.999, 0.0, 0.0], [0.0, 3.999, 0.0], [0.0, 0.0, 38.4]], "symbols": "Au Au Cu Au Au Au Cu Au Au Au Cu Au Si Y Si Si Y Si Si Y Si Si Y Si", "substrate_atoms": 12, "positions_from_the_learned_potential_A": [[0.0, 2.0, 7.11], [2.0, 4.0, 7.11], [4.0, 0.0, 9.05], [2.0, 2.0, 9.09], [0.0, 2.0, 11.08], [2.0, 4.0, 11.08], [4.0, 0.0, 13.08], [2.0, 2.0, 13.07], [0.0, 2.0, 15.07], [2.0, 4.0, 15.06], [0.0, 3.99, 17.09], [2.0, 1.99, 17.12], [3.99, 3.98, 31.29], [1.99, 1.99, 30.19], [3.99, 3.99, 29.01], [1.99, 3.99, 27.78], [3.99, 1.99, 26.58], [1.99, 3.98, 25.47], [3.99, 3.99, 24.26], [2.0, 1.99, 23.13], [0.0, 3.99, 21.92], [2.0, 4.0, 20.72], [0.0, 2.0, 19.6], [2.0, 3.99, 18.42]], "relaxed_positions_A": [[0.0, 2.0, 7.11], [2.0, 4.0, 7.11], [4.0, 0.0, 9.05], [2.0, 2.0, 9.09], [0.0, 2.0, 11.08], [2.0, 4.0, 11.08], [4.0, -0.0, 13.08], [2.0, 2.0, 13.08], [0.01, 2.0, 15.09], [2.0, 4.0, 15.05], [0.01, 3.99, 17.12], [2.01, 2.0, 17.13], [3.96, 3.99, 31.44], [1.96, 1.99, 30.34], [3.96, 3.99, 29.16], [1.96, 3.99, 27.93], [3.96, 1.99, 26.73], [1.96, 3.99, 25.62], [3.96, 3.99, 24.4], [1.98, 1.99, 23.28], [0.0, 3.99, 22.02], [2.0, 4.0, 20.77], [0.01, 2.0, 19.7], [2.01, 3.99, 18.47]], "largest_force_eV_per_A": 0.038}, "run_times": ["structure search with the learned potential PET-MAD and D3 (24 atoms): 61 s on 16 vCPUs (AMD EPYC).", "r²SCAN+rVV10 relaxation of a slab in our DFT code, 5 runs (12 to 24 atoms): 23 to 73 s each on 16 vCPUs (AMD EPYC, Intel Xeon).", "r²SCAN+rVV10 single point of a slab in our DFT code, 5 runs (12 to 24 atoms): 9 to 63 s each on 16 vCPUs (AMD EPYC, Intel Xeon)."]}